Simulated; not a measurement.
{"formula": "PtAu2", "space_group": "P-3m1", "property": "orbital make-up of the electronic states", "method": {"name": "r²SCAN, with Löwdin's projections of the states", "program": "our DFT code", "known_error": "In our tests on 61 crystals, our DFT code and VASP agreed within 0.05 eV on a centre and 1 point on a share nine times in ten, but another choice of orbitals often changes a share by 10 to 60% of itself, and typically moves a centre by 0.1 eV, or by 0.3 for an early metal's d and 0.7 for a metal's p."}, "notes": ["Our DFT code projects the states on free atoms' orbitals, made orthogonal by Löwdin's method, and our own script averages over energy, so counts and shares are approximate.", "A shell's centre is the mean energy of the middle 80% of its filled states, over all its element's atoms, and its marks are the means around their 10% and 90% points. Its count includes its share of the bonds, so a formally empty shell has one too.", "Energies are from the Fermi level, and states are counted down to −12 eV. A shell may have gaps between its marks, so its centre is a mean and needn't be a level. Weight in a distant band can pull a mark far out, and the centre too.", "Densities of states are of both spins, and are converged to about 5%, except beside narrow peaks and in dips. Those at the Fermi level are averaged over about 0.1 eV, so beside a steep edge they take in its tail.", "The rest of the states lies in shells that aren't named, such as most elements' outer s, or in no orbital, as between the atoms. Most metals' empty p shells aren't projected on, so their neighbours' counts and shares take in part of that weight.", "These states are calculated without spin–orbit coupling, which would split Au 5d and Pt 5d."], "values": {"filled_shells": {"Pt 5d": {"electrons_per_atom": 9.1, "centre_eV": -2.75, "lower_mark_eV": -5.6, "upper_mark_eV": -0.8}, "Au 5d": {"electrons_per_atom": 9.7, "centre_eV": -4.29, "lower_mark_eV": -6.4, "upper_mark_eV": -1.9}}, "states_at_the_fermi_level_per_eV_per_atom": 0.41, "mean_states_per_eV_per_atom_in_ranges_from_the_fermi_level": {"−1.5 to 0 eV": 0.97, "−0.3 to 0 eV": 0.41, "0 to 0.3 eV": 0.39, "0 to 1.5 eV": 0.32}, "shares_at_the_fermi_level_percent": {"Pt 5d": 59, "Au 5d": 14, "the rest": 27}, "states_at_the_fermi_level_per_eV_per_atom_of_its_element": {"Pt 5d": 0.71, "Au 5d": 0.086}}, "structure": {"cell": {"a": 2.855, "c": 7.082}, "sites": [["Pt", "1a", 0, 0, 0], ["Au", "2d", "1/3", "2/3", 0.3303]], "relaxed_in": "r²SCAN", "starting_structure": "a calculated one from the Alexandria database"}, "ground_state": {"method": "r²SCAN", "program": "our DFT code", "energy_above_hull_meV_per_atom": 12, "magnetic_order": "none"}, "notes_on_the_results": {"notes": ["Within 1.5 eV of the Fermi level the density of states, per eV and atom and averaged over about 0.1 eV, is highest (1.66) at −0.85 eV. Within 1.5 eV of the Fermi level it is lowest (0.28) at +1.40 eV."]}, "run_times": {"this_property": ["Our DFT code, r²SCAN single point with density of states (3 atoms, 980 k-points, 6,760-point k-mesh for the density of states): 20 s on 4 vCPUs (AMD EPYC)."]}}